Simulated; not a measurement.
{"property": "charge levels of a point defect", "host": "cuprite Cu₂O", "formula": "Cu2O", "space_group": "Pn-3m", "defect": "Cl on a site of O", "symbol": "Cl_O", "method": "The defects' values and the gaps are calculated by DFT, and not measured. The main ones are the hybrid HSE06's, with r²SCAN's beside them where those were obtained. The program is the DFT code, a plane-wave PAW code, at 420 eV, with one mean-value k-point in each supercell. In every functional the cell is held at r²SCAN's lattice, and the host's sites and the distances between them are r²SCAN's. At each charge r²SCAN relaxed many starts in the small cell (sites, bonds made or broken, spins and random moves), and the best of those in the main cell. HSE06 then relaxed the best few at the charges that might be stable, with further starts where a carrier might settle on one atom. Charged cells have Kumagai and Oba's correction (Phys. Rev. B 89, 195205), by our own code, with the static permittivity. Band edges are the perfect crystal's in the same functional, a hybrid's from a coarse mesh plus r²SCAN's change to a fine one, and they aren't shifted to the measured gap. As a check of the size, r²SCAN's lowest structures were relaxed again in the large cell. There is no spin–orbit coupling, dispersion term or vibrational energy. Each run's spin is collinear and fixed. Open shells with no net spin were tried only on dangling bonds in a covalent crystal, or where some moments had turned over by themselves. Holes on separate anions were mostly tried only with parallel spins, so their net spin is undecided.", "known_error": "Against 60 measured levels of pairs, most of them in Si and none a deep one in an oxide, this method's HSE06 missed by 0.09 eV on average and by at most 0.42, so close levels or spins may be in the wrong order, and 14 of the 60 came out metastable or at or beyond a band's edge. Against 18 measured binding energies HSE06 missed by 0.21 eV on average and by at most 0.74, nearly always binding too strongly. Other functionals' values weren't checked against measurements. Levels in wide-gap oxides and nitrides are probably less sure, since they move with the share of exact exchange. The large cell moved about 95% of r²SCAN's levels and bindings by 0.09 eV or less, though it tends to move a layered host's further. Searching 61 defects again, with three times the random moves, found a lower state in HSE06 for 5 of them, by 0.2 to 0.5 eV, and at 7 of 183 stable charges.", "definitions": "Each charge has the lowest sites, shape and spin that were found for it, so a level may join states on unlike sites. Levels are thermodynamic. Stable charges, structures and unlabelled values are HSE06's. A level at or just beyond an edge is of a localised state, and may lie inside the real gap, above all where HSE06's is too narrow. Another functional's values are for the same charges, from its own valence band, and may lie outside its own gap. They're left out where no such state was obtained in it, or its lowest isn't counted. A state isn't counted if a carrier has over 30% of its weight spread on the far half of the atoms, so shallow, hydrogen-like levels are missing, and such a donor or acceptor shows as charged across the gap. Nor is one in which the host breaks down at an extreme charge, by joining its anions with more holes than the parts bring or by further atoms leaving their sites, though most that have a milder charge's shape do count, as do most pairs with v_O at +2. Such states weren't searched in full. A state's energy is its cell's less the perfect cell's, with its electrons exchanged at the valence band's top and no reservoir for its atoms. Its nearest atoms are in Å from its middle. An atom's moment is the spin in its share of the cell, which can be a neighbour's dangling bond's. A small v is a vacancy.", "notes_with_values_in_HSE06_unless_they_name_another_method": ["Some of these results are doubtful; see the notes after them."], "band_gap_eV": {"HSE06": 2.03, "r2SCAN": 0.79}, "stable_charges_in_HSE06": [1, -1], "charge_transition_levels": [{"transition": "(+1/-1)", "above_valence_band_eV": {"HSE06": 1.27, "r2SCAN": 0.21, "r2SCAN_in_the_large_cell": 0.27}, "below_conduction_band_in_HSE06_eV": 0.76}], "levels_of_metastable_charges_between": [{"transition": "(+1/0)", "above_valence_band_eV": {"HSE06": 1.39, "r2SCAN": 0.02, "r2SCAN_in_the_large_cell": -0.01}, "below_conduction_band_in_HSE06_eV": 0.64}, {"transition": "(0/-1)", "above_valence_band_eV": {"HSE06": 1.14, "r2SCAN": 0.4, "r2SCAN_in_the_large_cell": 0.55}, "below_conduction_band_in_HSE06_eV": 0.89}], "states": [{"method": "HSE06", "charge": 1, "stable_for_fermi_levels_eV": [0.0, 1.27], "net_spin_μB": 0, "structure": "One Cl lies on a 4-fold site of O, with 4 Cu at 2.13 Å.", "energy_eV": {"HSE06": -513.586}, "of_which_Kumagai_Oba_correction_eV": 0.279, "nearest_atoms": ["Cl 0.00 0.00 0.00", "Cu -1.24 -1.25 1.20", "Cu -1.23 1.26 -1.20", "Cu 1.23 1.20 1.27", "Cu 1.23 -1.20 -1.26"]}, {"method": "HSE06", "charge": 0, "stable_for_fermi_levels_eV": null, "net_spin_μB": 1, "structure": "One Cl lies between the sites, with 5 Cu at 2.19 to 2.78 Å. A 4-fold site of O is empty, 1.17 Å from the Cl. Of the host's other atoms, these have drawn together: Cu–Cu from 3.00 to 2.45 Å, Cu–Cu from 3.00 to 2.45 Å, Cu–Cu from 3.00 to 2.51 Å, Cu–Cu from 3.00 to 2.52 Å and Cu–Cu from 3.00 to 2.45 Å. No atom near it has a moment of 0.1 μB.", "energy_eV": {"HSE06": -512.191}, "of_which_Kumagai_Oba_correction_eV": 0}, {"method": "HSE06", "charge": -1, "stable_for_fermi_levels_eV": [1.27, 2.03], "net_spin_μB": 0, "structure": "One O lies between the sites, with 3 Cu at 1.79 to 1.84 Å. One Cl lies 0.95 Å from a 2-fold site of Cu, with 4 Cu at 2.13 to 2.74 Å. One Cu lies between the sites, with 1 Cl at 2.13 Å, 6 Cu at 2.32 to 2.99 Å and 1 O at 2.84 Å. A 4-fold site of O is empty, 5.08 Å from the O, 2.54 Å from the Cl and 1.11 Å from the Cu. A 4-fold site of O is empty, 1.42 Å from the O, 1.45 Å from the Cl and 2.90 Å from the Cu. The two empty sites are 3.68 Å apart. Of the host's other atoms, these have drawn together: Cu–Cu from 3.00 to 2.45 Å, Cu–Cu from 3.00 to 2.44 Å and Cu–Cu from 3.00 to 2.47 Å.", "energy_eV": {"HSE06": -511.05}, "of_which_Kumagai_Oba_correction_eV": 0.119, "nearest_atoms": ["O -1.70 1.51 -1.41", "Cl 0.48 -0.09 -0.61", "Cu 0.52 -0.74 1.42", "Cu 2.29 -2.38 0.85", "Cu -2.07 2.03 0.26", "Cu -2.15 -0.10 -2.11", "Cu 2.49 -0.82 2.72", "Cu -0.07 2.07 -2.06", "Cu 0.78 -2.60 2.77", "Cu -4.00 1.94 -1.98", "Cu 2.57 -0.33 -2.05", "Cu -1.96 4.00 -1.96", "Cu -1.80 -0.31 2.45"], "next_state_found": {"method": "HSE06", "higher_by_eV": {"HSE06": 0.08}, "net_spin_μB": 0, "structure": "One Cu lies between the sites, with 1 Cl at 2.12 Å, 6 Cu at 2.31 to 2.87 Å and 1 O at 2.97 Å. One O lies between the sites, with 3 Cu at 1.78 to 1.84 Å. One Cl lies between the sites, with 5 Cu at 2.12 to 2.75 Å. A 4-fold site of O is empty, 1.07 Å from the Cu, 5.00 Å from the O and 2.59 Å from the Cl. A 2-fold site of Cu is empty, 1.13 Å from the Cu, 3.17 Å from the O and 1.05 Å from the Cl. A 4-fold site of O is empty, 2.85 Å from the Cu, 1.35 Å from the O and 1.50 Å from the Cl. Of the host's other atoms, these have drawn together: Cu–Cu from 3.00 to 2.44 Å, Cu–Cu from 3.00 to 2.46 Å and Cu–Cu from 3.00 to 2.47 Å."}}], "search": {"charges_tried": [-3, -2, -1, 0, 1, 2, 3], "r2SCAN_relaxations_in_the_small_cell": 406, "r2SCAN_relaxations_in_the_main_cell": 45, "HSE06_relaxations": 16}, "host_crystal": {"lattice": "relaxed in r²SCAN", "primitive_cell_Å": ["4.2457 0.0000 0.0000", "0.0000 4.2457 0.0000", "0.0000 0.0000 4.2457"], "atoms_Å": ["Cu 0.0000 0.0000 0.0000", "Cu 0.0000 2.1228 2.1228", "Cu 2.1228 2.1228 0.0000", "Cu 2.1228 0.0000 2.1228", "O 1.0614 1.0614 1.0614", "O 3.1842 3.1842 3.1842"], "static_permittivity_in_r2SCAN_xx_yy_zz": [9.2, 9.2, 9.2], "supercells": {"small": {"atoms": 72, "nearest_image_Å": 10.4}, "main": {"atoms": 120, "nearest_image_Å": 12.7, "matrix": [[-2, 1, 2], [2, -2, 1], [2, 1, 2]], "k_point": [0.23, -0.23, 0.25]}, "large": {"atoms": 240, "nearest_image_Å": 15.9}}}, "notes_on_the_results": {"notes_with_values_in_HSE06_unless_they_name_another_method": ["Cl_O(-1) has more of the host's atoms off their sites than at +1, so its further carriers may be held by the rearranged host as much as by the defect."]}, "run_times": ["search of many r²SCAN relaxations, four at a time, in the small cell, 7 runs (72 atoms): 780 to 2,198 s each on 16 vCPUs (AMD EPYC).", "r²SCAN relaxation, in the main cell, 46 runs: 57 to 553 s each on 8 vCPUs (AMD EPYC).", "HSE06 band edges, in the primitive cell (6 atoms): 10 s on 32 vCPUs (AMD EPYC).", "r²SCAN band edges, in the primitive cell, 2 runs (6 atoms): 4 to 7 s each on 32 vCPUs (AMD EPYC).", "HSE06 relaxation, in the main cell, 17 runs: 5 to 21 s each on one H100.", "r²SCAN relaxation, in the large cell, 4 runs: 5 to 11 s each on one H100."]}